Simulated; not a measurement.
{"formula": "InAlS3", "space_group": "P2_1/m", "property": "effective masses", "method": {"name": "r²SCAN+rVV10 without spin–orbit coupling or phonons, as the bare bands' conductivity masses, averaged over each edge's carriers at 300 K", "program": "The DFT code and BoltzTraP2 26.3.1", "known_error": "In our tests against HSE06 with spin–orbit coupling, r²SCAN's mean masses were 8% off for the electrons of 12 semiconductors and 13% off for the holes of nine, which were mostly too light."}, "notes": ["The layers lie in the ab plane.", "A carrier's mass is the harmonic mean over directions.", "The distance to the next band is the least at one k-point, among the states within 0.1 eV of the edge.", "Coordinates of k are in the reciprocal axes of the conventional cell.", "The remaining notes are on the crystal's structure and ground state.", "The gap in r²SCAN+rVV10 is typically 20 to 30% too narrow, by our tests."], "caution": "The crystal's structure or ground state is in some doubt; see the notes after the results.", "structure": {"cell": {"a": 6.4, "b": 3.654, "c": 9.47, "beta": 97.72}, "sites": [["In", "2e", 0.0138, 0.25, 0.2613], ["Al", "2e", 0.4591, 0.25, 0.8324], ["S", "2e", 0.172, 0.25, 0.6373], ["S", "2e", 0.3902, 0.25, 0.2854], ["S", "2e", 0.717, 0.25, 0.047]], "relaxed_in": "r²SCAN+rVV10", "starting_structure": "a calculated one from the Alexandria database"}, "values": {"electron_mass_mₑ": 0.74, "electron_masses_by_direction_mₑ": {"along b": 0.35, "along [10−1]": 1.2, "at 22° from [101]": 2.9}, "electron_mass_within_layers_mₑ": 0.59, "electron_density_of_states_mass_mₑ": 1.1, "effective_density_of_conduction_states_at_300_K_per_cm3": 2.9e+19, "conduction_bottom_at": "Γ", "distance_to_the_next_conduction_band_eV": 0.23, "hole_mass_mₑ": 1.9, "hole_masses_by_direction_mₑ": {"at 3° from c": 0.91, "along b": 3.4, "at 3° from the normal to the bc plane": 4.8}, "hole_mass_within_layers_mₑ": 3.8, "hole_density_of_states_mass_mₑ": 4.0, "effective_density_of_valence_states_at_300_K_per_cm3": 2e+20, "valence_top_at": "near k = (0, 0.1, 0)", "distance_to_the_next_valence_band_eV": 0.01}, "ground_state": {"method": "r²SCAN+rVV10", "program": "dft", "energy_above_hull_meV_per_atom": 96, "magnetic_order": "none"}, "notes_on_the_results": {"notes": ["The remaining notes are on the crystal's structure and ground state.", "Another structure of this formula, one from the Materials Project in space group P6_1, lies 92 meV per atom below the crystal."]}, "run_times": {"this_property": ["r²SCAN+rVV10 single point with band energies, 5 runs (10 atoms, 48 k-points): from 7 s to 9 s (both of those: bands at 320 k-points) on 16 vCPUs (AMD EPYC), summing to 40 s.", "r²SCAN+rVV10 single point with band energies (10 atoms, 48 k-points, bands at 1 k-point): 6 s on 4 vCPUs (Intel Xeon).", "BoltzTraP2, band interpolation and Boltzmann transport (10 atoms, 5 bands, 600 irreducible k-points): 6 s on 4 vCPUs (AMD EPYC).", "Together these used 11 vCPU-minutes."]}}